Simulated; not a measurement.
{"formula": "Na2SrCd2", "space_group": "I4/mmm", "property": "vacancy", "of": {"defect": "Cd vacancy", "charge": 0}, "method": {"name": "r²SCAN supercell, relaxed in a fixed cell", "program": "dft", "known_error": "In 25 pure metals the vacancy's energy was 0.3 eV from the measured one on average and up to 1.1 eV off; no alloy or metallic compound was checked, and of magnetic compounds only two oxides, whose O vacancies were 0.3 and 0.9 eV too high."}, "notes": ["It is in a supercell of 50 atoms that repeats every 10.4 Å.", "Its cell was run without spin, so no moment was looked for.", "In the compound the chemical potential of Cd is at most its element's, and wherever it is lower, the vacancy costs less by as much."], "structure": {"cell": {"a": 4.634, "c": 14.832}, "sites": [["Na", "4d", 0, 0.5, 0.25], ["Sr", "2a", 0, 0, 0], ["Cd", "4e", 0, 0, 0.4037]], "relaxed_in": "r²SCAN", "starting_structure": "a calculated one from the Alexandria database"}, "values": {"formation_energy_with_its_atom_put_in_its_element_eV": 0.54, "the_same_with_no_atom_moved_eV": 0.57, "element_as": "hcp Cd (space group P6_3/mmc)", "change_of_net_moment_muB": null}, "ground_state": {"method": "r²SCAN", "program": "dft", "energy_above_hull_meV_per_atom": 93, "magnetic_order": "none"}, "notes_on_the_results": {"notes": ["Relaxing moves the nearest atoms: 1 Cd by 0.24 Å inwards; 4 Na by 0.04 Å inwards on average.", "A learned potential (PET-OMat) gave DFT its first guess, and found no other low minimum by pushing the atoms around this vacancy."]}, "run_times": {"this_property": ["The learned potential PET-OMat, relaxations of a supercell with a vacancy (49 atoms, 1 defect position): 29 s on 16 vCPUs (AMD EPYC).", "r²SCAN relaxation in a fixed cell, 2 runs (12 k-points, 3 steps): 84 s (49 atoms) and 1.8 min (50 atoms) on 16 vCPUs (Intel Xeon).", "r²SCAN single point, 2 runs (5 atoms): 27 s (120 k-points) and 82 s (960 k-points) on 4 vCPUs (Intel Xeon).", "r²SCAN single point, 3 runs: from 37 s (49 atoms, 12 k-points) to 11 min (50 atoms, 96 k-points) on 16 vCPUs, summing to 19 min.", "Together these used 6.1 vCPU-hours.", "Its runs, timed or not, include those on the perfect crystal, but not any shared ones behind its element's energy."]}}